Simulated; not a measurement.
{"formula": "Na2Ga2GeS6", "space_group": "Fdd2", "property": "spin–orbit splittings at the band edges", "method": {"name": "r²SCAN with spin–orbit coupling", "program": "dft", "known_error": "In our tests on 11 semiconductors with no atom heavier than tellurium, r²SCAN's split-off energies were typically 5% under the measured ones (in Carrier and Wei, arXiv:cond-mat/0403409), while its gaps are usually too narrow, and its spin splittings have had only one test against measurement (Sakano et al., arXiv:1205.3005)."}, "notes": ["The bands, and so the gap, were made self-consistent with spin–orbit coupling, with no atom moved.", "The remaining notes are on the crystal's structure and ground state.", "The gap in r²SCAN is typically 20 to 30% too narrow, by our tests."], "values": {"r²SCAN_gap_without_the_coupling_eV": 3.25, "r²SCAN_gap_with_the_coupling_eV": 3.25, "valence_top_at": "Γ", "conduction_bottom_at": "Γ", "valence_spin_splitting_meV": 0, "valence_spin_splitting_coefficient_α_eV_Å": "under 0.05", "conduction_spin_splitting_meV": 0, "conduction_spin_splitting_coefficient_α_eV_Å": "under 0.05"}, "measured": ["Measured: band gap 3.29 eV (orthorhombic)."], "structure": {"cell": {"a": 12.588, "b": 22.667, "c": 7.322}, "sites": [["Na", "16b", 0.0834, 0.2049, 0], ["Ga", "16b", 0.1092, 0.1171, 0.538], ["Ge", "8a", 0, 0, 0.2536], ["S", "16b", 0.0502, 0.4251, 0.5806], ["S", "16b", 0.0643, 0.3612, 0.0689], ["S", "16b", 0.1109, 0.2735, 0.6763]], "relaxed_in": "r²SCAN", "starting_structure": "a measured one from the Crystallography Open Database"}, "ground_state": {"method": "r²SCAN", "program": "dft", "energy_above_hull_meV_per_atom": 0, "magnetic_order": "none"}, "notes_on_the_results": {"notes": ["Without the coupling, neither edge is a threefold level that lies clear of the other bands, so no split-off energy is given.", "Spins at the valence edge: the band's two branches lie within 1 meV of each other. Near Γ they have no splitting that is linear in k, or one with a coefficient under 0.05 eV Å. The fit gives about 0.023, which is too small to be resolved here.", "Spins at the conduction edge: the band's two branches lie within 1 meV of each other. Near Γ they have no splitting that is linear in k, or one with a coefficient under 0.05 eV Å. The fit gives about 0.006, which is too small to be resolved here."]}, "run_times": {"this_property": ["r²SCAN+SOC single point with band energies (22 atoms, 21 k-points, with a search for the band edges over many further k-points): 5.0 min on 16 vCPUs (Intel Xeon)."]}}